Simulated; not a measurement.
{"material": "amorphous SiO₂/largely crystalline HfO₂ with an oxide layer of 50% Ra and 50% Zr, at 10.9×10¹⁴ cations/cm²", "family": "thinner and thicker dipole layers between amorphous silica and largely crystalline hafnia", "design": {"dopant": "Ra", "codopant": "Zr", "share": 50, "cations": 12}, "added_cations_1e14_per_cm2": {"Ra": 5.44, "Zr": 5.44}, "method": "Learned potentials made this structure. NEP89 quenched the two films, and PET-MAD relaxed them, and then, with every mass set to 25 u, melted the middle of the stack at 5000 K, held it at 3200 K for 4.5 ps, cooled it to 1400 K in 9 ps and then to 100 K, and relaxed it. r²SCAN at 500 eV (PAW, Γ point, dipole correction) then relaxed it for up to 12 steps, towards 0.12 eV/Å. Atoms tagged 0 stayed where the potentials put them, and those tagged 2 moved as one body. The undoped stacks' and crystalline oxides' values were calculated beforehand in the DFT code, with the same PAW files. A threshold shift is the vacuum step of a blank, which is the same stack with a layer of HfO₂, less this stack's. The blank's layer has as many cations as this one. What HSE06 adds to the blank is taken from a blank with eight. No cell was tested for whether bonds still join the silica to the hafnia.", "check_against_measurements": "At this dose the method failed its check. With La, Al and Y, mean shifts from the blank were 0.37 V off, where predicting no shift gives 0.29, though the three came out in the measured order. From the stack with no layer, which wasn't the check's zero, they were 0.20 V off. The measured values were interpolated or scaled from other doses, and the other elements and quantities are unchecked at this one. No measured shift was compared for Ra. No measured shift was compared for Zr.", "limits": "There is no silicon channel, gate metal or fixed charge, and the layer was put at the interface by hand. The potentials have no explicit long-range electrostatics. PET-MAD's energies favour large dipoles more than r²SCAN's do, so it probably exaggerates differences between layers. The slab's free faces can set its gap. The melt's height is fixed by an assumed volume for each oxide, which the added thickness mostly repeats.", "note": "This is one small glass. Its step scatters from glass to glass by 0.6 to 1.2 V, depending on the layer, so only the mean of many is a prediction. A state's shares are as the DFT code divides it among the atoms, and another division would give other shares.", "zero_of_the_shifts": "The blank only adds HfO₂ to HfO₂, which should shift nothing, yet its vacuum step lies 0.41 ± 0.05 V from that of the stack with no layer, for an unknown cause. So the zero of these shifts is unsure by about that much, and those from the blank were mostly more negative than the measured ones.", "threshold_shift_of_all_cells_V": {"mean": -0.946, "standard_error": 0.072, "cells": 127, "mean_from_the_stack_with_no_layer": -0.534}, "r2SCAN": {"vacuum_step_hafnia_less_silica_eV": 0.753, "slab_gap_eV": 2.719, "highest_filled_state_shares": {"O": 0.96, "Si": 0.0, "Hf": 0.04, "Ra": 0.0, "Zr": 0.0}, "lowest_empty_state_shares": {"O": 0.31, "Si": 0.04, "Hf": 0.02, "Ra": 0.0, "Zr": 0.63}, "threshold_shift_V": -2.599, "largest_force_left_eV_per_angstrom": 0.064, "dopants": {"Ra": {"effective_coordination_number": 5.95, "oxygen_bond_angstrom": 2.766, "share_of_its_oxygens_on_Si": 0.06, "share_of_its_oxygens_on_Hf": 0.85}, "Zr": {"effective_coordination_number": 4.94, "oxygen_bond_angstrom": 2.063, "share_of_its_oxygens_on_Si": 0.5, "share_of_its_oxygens_on_Hf": 0.42}}, "Si_O_Si_bridges": 42, "oxygens_on_one_Si": 12, "O_O_bonds": 0}, "structure_from_the_learned_potentials": {"cell_angstrom": [10.5, 10.5, 31.0], "elements": "O O Si O O O O Si Si O O Si O O O Si O O Si Si Si O O Si O O O Si O O Si Si O O O O O Si Si O O O Si Si O O Si O O Si O O O O O O O O O Si O Si Si O O O O Si Si O O Si O Hf O Hf O Hf Hf O O Hf Hf O O O O Hf O O O O O O O Hf O Hf O Hf O Hf O O Hf O O Hf O O O Hf O Hf O O O O O Hf O O O Hf O O O O Hf Hf O Hf Hf Hf O O O Hf O O O O O Hf Ra O O Zr O Ra Ra O O O O Zr O O O Ra O Zr O Zr O O O Zr O Ra Zr O Ra O", "tags": "011101000101001110010010000011001100010010101110111010100001101011110111112211121121222211222112111112122111222222221111121112121221121222211222111111111111111111111111111111", "positions_angstrom": [[2.293, 9.936, 7.084], [7.527, 0.657, 10.164], [4.316, 8.917, 10.565], [0.122, 8.508, 11.592], [10.026, 10.475, 7.29], [0.794, 0.754, 12.857], [7.614, 9.796, 5.981], [3.198, 8.731, 6.49], [0.568, 2.601, 8.558], [3.32, 3.952, 12.904], [9.346, 1.275, 5.193], [3.968, 2.758, 11.93], [1.461, 1.271, 8.565], [9.196, 4.045, 5.324], [5.988, 5.322, 10.53], [6.327, 6.65, 9.622], [5.104, 7.712, 9.88], [6.15, 9.936, 8.136], [1.002, 10.329, 7.984], [6.634, 4.067, 11.317], [3.392, 6.002, 7.366], [3.493, 7.612, 7.643], [7.362, 4.559, 12.647], [0.441, 7.893, 5.69], [5.853, 1.203, 6.175], [0.282, 7.858, 7.332], [1.754, 5.787, 7.433], [6.083, 5.442, 6.632], [6.822, 7.388, 12.984], [4.831, 10.431, 10.166], [0.398, 6.431, 8.142], [9.341, 2.633, 6.114], [7.661, 7.409, 10.2], [3.452, 2.916, 10.407], [2.081, 8.043, 5.418], [0.166, 2.857, 7.016], [4.703, 9.292, 6.008], [2.913, 4.242, 9.617], [6.062, 10.117, 6.52], [10.09, 9.16, 5.109], [4.749, 8.458, 14.487], [6.029, 2.026, 8.636], [5.24, 7.65, 13.173], [9.2, 10.286, 5.884], [0.731, 9.48, 9.312], [1.392, 3.852, 9.181], [10.231, 1.974, 13.012], [9.614, 5.577, 7.546], [9.008, 1.742, 11.969], [2.998, 5.487, 12.392], [9.779, 2.216, 9.481], [6.267, 6.156, 8.075], [0.471, 7.928, 14.487], [4.55, 5.86, 6.165], [3.576, 1.482, 12.84], [10.116, 6.56, 5.178], [7.469, 5.895, 5.859], [5.995, 3.833, 6.636], [8.076, 2.392, 7.093], [6.118, 0.538, 9.312], [5.57, 2.939, 11.845], [9.087, 5.544, 5.97], [8.522, 1.969, 10.439], [3.85, 4.76, 8.336], [1.701, 3.163, 15.629], [2.878, 5.405, 10.776], [2.715, 8.59, 10.654], [1.11, 8.33, 10.327], [6.465, 2.39, 7.118], [7.679, 3.338, 10.346], [0.689, 6.857, 9.679], [0.266, 6.514, 13.757], [6.636, 8.806, 21.847], [9.692, 10.449, 20.702], [4.708, 0.473, 23.882], [8.2, 1.735, 25.461], [2.04, 9.833, 14.98], [8.27, 3.732, 21.516], [1.274, 8.311, 16.565], [6.446, 2.886, 25.89], [8.203, 5.858, 20.694], [9.105, 5.247, 18.801], [9.946, 4.32, 24.358], [6.61, 2.376, 17.504], [4.707, 5.723, 23.876], [9.953, 0.444, 25.835], [1.197, 0.478, 23.877], [4.702, 6.982, 25.458], [4.523, 8.472, 19.533], [10.09, 5.571, 14.901], [9.956, 8.136, 25.888], [8.203, 8.451, 24.074], [4.705, 8.45, 24.069], [3.681, 9.949, 21.396], [9.242, 0.522, 18.6], [4.701, 1.735, 25.461], [4.535, 0.653, 14.997], [4.59, 2.579, 18.549], [10.286, 7.021, 22.163], [5.578, 9.821, 20.541], [8.061, 3.896, 15.338], [1.198, 1.736, 25.46], [6.368, 5.962, 15.32], [1.197, 3.202, 24.068], [1.199, 6.986, 25.454], [6.503, 4.098, 22.211], [4.974, 4.481, 18.143], [1.062, 5.637, 21.674], [6.457, 0.445, 25.832], [4.7, 3.197, 24.066], [2.949, 5.693, 25.82], [9.953, 9.572, 24.361], [8.196, 5.728, 23.877], [2.948, 4.316, 24.356], [8.197, 3.201, 24.07], [1.192, 5.726, 23.874], [7.507, 9.015, 16.472], [8.23, 3.54, 19.459], [2.77, 4.572, 22.168], [6.476, 4.391, 16.676], [2.124, 9.261, 18.12], [2.95, 8.133, 25.886], [2.655, 7.009, 16.398], [7.52, 1.532, 19.112], [7.488, 5.774, 17.751], [6.451, 5.693, 25.834], [2.277, 7.089, 20.706], [6.45, 8.135, 25.891], [3.553, 2.516, 15.074], [6.456, 9.568, 24.364], [8.208, 0.478, 23.879], [2.544, 8.915, 20.088], [8.562, 7.662, 21.771], [6.449, 4.32, 24.36], [9.018, 8.643, 19.965], [9.948, 2.887, 25.888], [2.95, 0.444, 25.828], [8.202, 6.983, 25.462], [2.949, 2.884, 25.886], [6.914, 10.042, 18.991], [9.626, 9.456, 22.31], [1.202, 8.452, 24.064], [9.947, 5.694, 25.83], [2.953, 9.568, 24.361], [4.923, 5.934, 21.24], [10.202, 9.876, 16.282], [10.101, 4.054, 17.357], [10.478, 9.956, 14.228], [10.225, 7.476, 17.595], [5.262, 7.79, 17.025], [7.139, 0.74, 15.058], [4.253, 6.419, 12.817], [0.366, 5.202, 19.811], [3.638, 1.884, 16.992], [1.131, 0.004, 20.377], [10.207, 3.587, 15.377], [2.902, 2.804, 19.474], [5.02, 3.642, 15.384], [4.732, 8.931, 12.173], [2.153, 5.08, 17.932], [0.114, 3.493, 13.252], [3.573, 10.058, 13.798], [9.392, 6.573, 12.829], [8.611, 8.145, 11.855], [1.62, 6.034, 13.038], [5.583, 1.472, 20.004], [9.708, 1.561, 14.594], [8.856, 9.058, 17.814], [8.712, 9.533, 13.296], [2.78, 1.919, 21.887], [7.878, 5.609, 14.154], [8.446, 1.58, 21.009], [1.195, 1.332, 17.866], [10.07, 4.166, 22.234]]}, "structure_after_r2SCAN": {"cell_angstrom": [10.5, 10.5, 31.0], "elements": "O O Si O O O O Si Si O O Si O O O Si O O Si Si Si O O Si O O O Si O O Si Si O O O O O Si Si O O O Si Si O O Si O O Si O O O O O O O O O Si O Si Si O O O O Si Si O O Si O Hf O Hf O Hf Hf O O Hf Hf O O O O Hf O O O O O O O Hf O Hf O Hf O Hf O O Hf O O Hf O O O Hf O Hf O O O O O Hf O O O Hf O O O O Hf Hf O Hf Hf Hf O O O Hf O O O O O Hf Ra O O Zr O Ra Ra O O O O Zr O O O Ra O Zr O Zr O O O Zr O Ra Zr O Ra O", "tags": "011101000101001110010010000011001100010010101110111010100001101011110111112211121121222211222112111112122111222222221111121112121221121222211222111111111111111111111111111111", "positions_angstrom": [[2.293, 9.936, 7.084], [7.55, 0.657, 10.166], [4.344, 8.874, 10.553], [0.155, 8.429, 11.59], [10.026, 10.475, 7.29], [0.895, 0.522, 12.892], [7.614, 9.796, 5.981], [3.198, 8.731, 6.49], [0.568, 2.601, 8.558], [3.429, 3.884, 12.847], [9.346, 1.275, 5.193], [3.972, 2.654, 11.87], [1.461, 1.271, 8.565], [9.196, 4.045, 5.324], [6.044, 5.256, 10.507], [6.371, 6.612, 9.647], [5.133, 7.667, 9.87], [6.15, 9.936, 8.136], [1.002, 10.329, 7.984], [6.649, 4.003, 11.336], [3.392, 6.002, 7.366], [3.493, 7.612, 7.643], [7.284, 4.452, 12.721], [0.441, 7.893, 5.69], [5.853, 1.203, 6.175], [0.282, 7.858, 7.332], [1.754, 5.787, 7.433], [6.083, 5.442, 6.632], [6.856, 7.333, 12.975], [4.864, 10.394, 10.164], [0.398, 6.431, 8.142], [9.341, 2.633, 6.114], [7.704, 7.355, 10.213], [3.425, 2.859, 10.35], [2.081, 8.043, 5.418], [0.166, 2.857, 7.016], [4.703, 9.292, 6.008], [2.92, 4.211, 9.609], [6.062, 10.117, 6.52], [10.09, 9.16, 5.109], [4.752, 8.347, 14.473], [6.029, 2.026, 8.636], [5.282, 7.586, 13.16], [9.2, 10.286, 5.884], [0.747, 9.467, 9.302], [1.39, 3.856, 9.158], [10.392, 1.792, 13.054], [9.614, 5.577, 7.546], [9.157, 1.614, 11.984], [3.083, 5.408, 12.365], [9.788, 2.19, 9.463], [6.267, 6.156, 8.075], [0.589, 7.788, 14.513], [4.55, 5.86, 6.165], [3.572, 1.361, 12.715], [10.116, 6.56, 5.178], [7.469, 5.895, 5.859], [5.995, 3.833, 6.636], [8.076, 2.392, 7.093], [6.14, 0.538, 9.329], [5.573, 2.832, 11.704], [9.087, 5.544, 5.97], [8.592, 1.925, 10.501], [3.85, 4.76, 8.336], [1.998, 2.952, 15.669], [2.923, 5.374, 10.747], [2.742, 8.556, 10.601], [1.126, 8.312, 10.324], [6.465, 2.39, 7.118], [7.778, 3.308, 10.43], [0.708, 6.84, 9.661], [0.372, 6.389, 13.763], [7.144, 8.675, 21.973], [10.162, 10.316, 20.734], [5.331, 0.252, 23.891], [8.823, 1.514, 25.47], [2.164, 9.748, 15.074], [8.854, 3.711, 21.515], [1.355, 7.977, 16.67], [7.069, 2.665, 25.899], [8.696, 5.792, 20.742], [9.54, 5.31, 18.805], [10.569, 4.099, 24.368], [6.999, 2.231, 17.628], [5.33, 5.502, 23.886], [10.576, 0.223, 25.844], [1.82, 0.257, 23.887], [5.325, 6.761, 25.468], [4.962, 8.517, 19.535], [10.263, 5.394, 14.884], [10.579, 7.914, 25.897], [8.826, 8.23, 24.084], [5.328, 8.228, 24.079], [4.059, 9.635, 21.616], [9.596, 0.434, 18.638], [5.324, 1.514, 25.47], [4.779, 0.575, 14.773], [4.957, 2.323, 18.612], [10.84, 6.836, 22.214], [5.984, 9.718, 20.758], [8.312, 3.708, 15.398], [1.821, 1.514, 25.469], [6.659, 5.829, 15.467], [1.82, 2.981, 24.078], [1.822, 6.765, 25.464], [7.094, 3.949, 22.235], [5.272, 4.256, 18.261], [1.623, 5.447, 21.703], [7.08, 0.224, 25.842], [5.323, 2.976, 24.076], [3.572, 5.472, 25.83], [10.576, 9.351, 24.371], [8.819, 5.507, 23.887], [3.572, 4.095, 24.365], [8.82, 2.98, 24.08], [1.815, 5.505, 23.884], [7.53, 8.992, 16.745], [8.654, 3.48, 19.484], [3.34, 4.381, 22.144], [6.816, 4.243, 16.859], [2.443, 8.829, 18.121], [3.573, 7.912, 25.896], [2.604, 6.63, 16.274], [7.962, 1.489, 19.298], [7.763, 5.643, 17.879], [7.074, 5.472, 25.843], [2.812, 6.855, 20.648], [7.073, 7.914, 25.901], [3.885, 2.388, 15.178], [7.079, 9.347, 24.373], [8.831, 0.256, 23.889], [2.994, 8.711, 20.137], [9.122, 7.528, 21.876], [7.072, 4.099, 24.37], [9.474, 8.51, 20.048], [10.571, 2.666, 25.897], [3.573, 0.222, 25.838], [8.825, 6.762, 25.472], [3.572, 2.663, 25.895], [7.422, 9.946, 19.312], [10.244, 9.3, 22.321], [1.825, 8.231, 24.074], [10.57, 5.473, 25.84], [3.576, 9.347, 24.37], [5.48, 5.822, 21.3], [10.319, 9.601, 16.388], [10.411, 4.003, 17.348], [10.599, 9.804, 14.364], [10.295, 7.176, 17.737], [5.276, 7.629, 17.015], [7.326, 0.729, 15.286], [4.337, 6.331, 12.778], [0.748, 5.065, 19.868], [4.091, 1.602, 16.988], [1.583, -0.182, 20.318], [10.509, 3.444, 15.444], [3.223, 2.454, 19.408], [5.359, 3.504, 15.466], [4.753, 8.855, 12.15], [2.528, 4.785, 18.066], [0.32, 3.303, 13.264], [3.611, 9.988, 13.77], [9.472, 6.452, 12.871], [8.648, 8.041, 11.955], [1.704, 5.959, 12.983], [5.953, 1.33, 20.134], [9.898, 1.413, 14.652], [8.966, 8.978, 17.985], [8.83, 9.383, 13.409], [3.189, 1.694, 21.926], [8.041, 5.372, 14.233], [9.02, 1.524, 21.078], [1.591, 0.985, 17.787], [10.688, 3.983, 22.26]]}, "run_times": ["melt and quench of 2 cells with the learned potential PET-MAD, 64 runs (174 atoms): 2,303 to 6,166 s each on 4 vCPUs (AMD EPYC, Intel Xeon).", "r²SCAN relaxation, 127 runs (174 atoms): 258 to 2,136 s each on 16 vCPUs (AMD EPYC, Intel Xeon).", "HSE06 single point, 4 runs (174 atoms): 678 to 1,135 s each on 16 vCPUs (AMD EPYC)."]}